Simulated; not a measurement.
{"formula": "Ti2.25Fe0.75AlC", "space_group": "Pm-3m", "property": "random alloy", "of": {"alloy": "(Ti1-xFex)3AlC", "x": 0.25}, "method": {"name": "r²SCAN on a special quasirandom cell of 60 atoms, at 0 K and without the entropy of mixing", "program": "The DFT code, and icet 4.0 for the arrangement", "known_error": "We have no test on such alloys, and in our tests on eight alloys of two metals, the mixing energy missed the measured or fitted one by 17 meV per atom on average, and by 48 in Cu–Au."}, "notes": ["In our tests on metals, r²SCAN made strong magnets' moments 14% too large on average, and gave moments to many that have no magnetic order, which can also shift a mixing energy.", "The distances are means over each shared site's 2 nearest atoms.", "r²SCAN puts the magnetic metals Cr, Fe and Co too low in energy beside many of their compounds, so one that has been made can seem unstable, most of all where that element is among its competing phases. In our tests, the formation energies of CoSb, Co₂P, Zr₂Co, HfCo₂, FeGe, FeSi and Cr₃Si lay about 0.1 to 0.2 eV per atom above measured ones, but those of Pt's alloys with Cr or Fe (CrPt₃, FePt, FePt₃ and Fe₃Pt) lay about as far below."], "structure": {"cell": {"a": 4.099}, "sites": [[{"Ti": 0.75, "Fe": 0.25}, "3c", 0, 0.5, 0.5], ["Al", "1a", 0, 0, 0], ["C", "1b", 0.5, 0.5, 0.5]], "relaxed_in": "r²SCAN", "starting_structure": "one between the relaxed Ti3AlC and Fe3AlC, both begun in the structure of Ti3AlC, which is a calculated one from the Materials Project"}, "values": {"mixing_energy_meV_per_atom": 36.9, "interaction_parameter_eV_per_shared_site": 0.328, "formation_energy_eV_per_atom": -0.47, "net_spin_moment_μB_per_atom": null, "mean_sizes_of_spin_moments_in_atomic_spheres_μB": {"Fe": 2.49, "Ti": 0.09}, "density_g_per_cm3": 4.55, "volume_Å3_per_atom": 13.77, "volume_above_vegards_law_percent": 1.4, "mean_nearest_neighbour_distances_Å": {"Ti–C": 2.08, "Fe–C": 1.97}}, "ground_state": {"method": "r²SCAN", "program": "dft", "energy_above_hull_meV_per_atom": 205}, "notes_on_the_results": {"notes": ["Among measured and predicted phases the hull is of Ti2AlC (P6_3/mmc), Ti3AlC2 (P6_3/mmc) and Ti2Fe3Al (P6_3/mmc), and lies 168 meV per atom below the end members in this structure, from which the mixing energy is taken.", "The mixing energy takes the end members on the cell's own k-points, and would be 36.9 meV per atom with them on their usual meshes. In our tests on small cells of metals, the k-points left errors of up to 4 meV per atom in the mixing energy.", "The cell's spins were started in the antiferromagnetic order that was found for Fe3AlC. No other start was tried, so a lower state may exist, and a real alloy's spins may be disordered. The mixing energy is taken from each end member's own lowest state, which for Ti3AlC has no moments.", "The cell's net moment of 0.07 μB per atom doesn't count as a value, since it depends on how this one arrangement shares the atoms between the two directions of spin.", "The structure is the supercell's average, in Ti3AlC's symmetry, and the atoms lie up to 0.21 Å from its sites. A learned potential took the relaxation's first steps, and DFT finished it.", "The formation energy is relative to ferromagnetic bcc Fe, ω-Ti (lower in r²SCAN than its usual form), fcc Al and graphite."]}, "run_times": {"this_property": ["r²SCAN single point, 11 runs: from 3 s (5 atoms, 500 k-points, spin-polarised, light settings) to 12 s (10 atoms, 216 k-points, spin-polarised, light settings) on 4 vCPUs (AMD EPYC), summing to 70 s.", "r²SCAN relaxation (5 atoms, 500 k-points, 4 steps): 6 s on 4 vCPUs (AMD EPYC).", "r²SCAN single point with band energies (5 atoms, 686 k-points, bands at 118 k-points): 6 s on 4 vCPUs (AMD EPYC).", "The learned potential PET-OMat, first guess at the structure, which DFT may not use (5 atoms): 9 s on 4 vCPUs (AMD EPYC).", "r²SCAN single point, 20 runs: from 5 s (5 atoms, 9×9×9 k-mesh, light settings) to 30 s (5 atoms, 1,500 k-points) on 4 vCPUs (Intel Xeon), summing to 4.7 min.", "r²SCAN single point, 3 runs (spin-polarised): from 10 s (10 atoms, 1,024 k-points) to 6.8 min (60 atoms, 5×5×5 k-mesh) on 16 vCPUs (Intel Xeon), summing to 7.7 min.", "r²SCAN relaxation (5 atoms, 686 k-points, spin-polarised, 7 steps): 17 s on 4 vCPUs (Intel Xeon).", "r²SCAN relaxation, 3 runs (spin-polarised): from 18 s (10 atoms, 350 k-points, 8 steps) to 9.5 min (60 atoms, 4×4×4 k-mesh, 6 steps) on 16 vCPUs (Intel Xeon), summing to 10 min.", "r²SCAN single point with band energies (10 atoms, 1,024 k-points, bands at 209 k-points, spin-polarised): 23 s on 16 vCPUs (Intel Xeon).", "The learned potential PET-OMat, relaxations of the shaken end members, with the choice of their supercell (60 atoms): 27 s on 4 vCPUs (AMD EPYC).", "icet and the learned potential PET-OMat, search for a special quasirandom structure, and its relaxation to start DFT from (60 atoms): 31 s on 4 vCPUs (AMD EPYC).", "Together these used 5.4 vCPU-hours.", "Its runs, timed or not, include those on its pure end members."]}}